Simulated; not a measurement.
{"formula": "MgHf2In5", "space_group": "Pbam", "property": "optical response and colour of a metal", "method": {"name": "r²SCAN", "program": "dft", "known_error": "In our tests on 21 metals, its reflectance near 633 nm missed the measured one by 4 percentage points in the median, but by 19 to 28 in copper, TiN and AuAl₂, and in an earlier test by 38 in VN."}, "notes": ["The spectrum is that of independent particles, without local fields or spin–orbit coupling. The free electrons' damping isn't calculated, but taken as 0.1 eV. The transitions between bands are smeared by 0.1 eV, and their lifetimes, which would smooth peaks and dips, are left out.", "A reflectance is a flat surface's at normal incidence, and the colour is that of its mirror reflection in daylight. They and ε are means over polarisations. The film is free-standing and has that mean ε, and the sunlight is AM1.5G. The sphere is far smaller than the wavelength, and a value for a range is a mean over photon energy.", "The lowest plasmon is taken as the first energy at which ε₁ rises through zero with an ε₂ under 2, or under 5 if that zero is sharp. The strongest peak of energy loss can lie far higher. Over 8 eV ε₁ often grazes zero, so the plasmon can be many eV wide, and another zero could have counted. Its energy hasn't been tested against measurement."], "structure": {"cell": {"a": 6.228, "b": 12.495, "c": 4.443}, "sites": [["Mg", "2a", 0, 0, 0], ["Hf", "4h", 0.2314, 0.3689, 0.5], ["In", "2c", 0, 0.5, 0], ["In", "4g", 0.0127, 0.7549, 0], ["In", "4h", 0.2323, 0.1173, 0.5]], "relaxed_in": "r²SCAN", "starting_structure": "a calculated one from the Alexandria database"}, "values": {"unscreened_plasma_energy_of_free_electrons_eV": 4.72, "least_unscreened_plasma_energy_over_polarisations_eV": 4.32, "polarisation_of_plasmon_and_onset": "along a", "lowest_plasmon_eV": 12.73, "interband_onset_eV": null, "reflectance_percent": {"450 nm": 56, "550 nm": 58, "633 nm": 55, "650 nm": 54}, "permittivity_at_633_nm": {"ε1": 3.5, "ε2": 24}, "interband_ε2": {"0.5 eV": 94, "0.75 eV": 44, "1 eV": 25, "1.25 eV": 17, "1.5 eV": 18, "2 eV": 25, "3 eV": 16, "5 eV": 10}, "colour_CIELAB": {"L*": 81, "a*": -3, "b*": 1, "C*": 3}, "sunlight_absorbed_by_an_opaque_piece_percent": 38, "daylight_through_a_10_nm_film_percent": 18, "width_of_hyperbolic_range_eV": 0.0, "absorption_of_a_small_sphere_in_water_um2_per_um3": {"400 to 700 nm": 13, "700 to 1350 nm": 6.1}, "mean_interband_ε2_from_800_to_2500_nm": 34}, "ground_state": {"method": "r²SCAN", "program": "dft", "energy_above_hull_meV_per_atom": 49, "magnetic_order": "none"}, "notes_on_the_results": {"notes": ["The free electrons' plasma energy is 4.72 eV (5.1 along a, 4.3 along b and 4.8 along c). The plasmon is given for light polarised along a, where the crystal conducts best. That polarisation's ε₁ first rises through zero at 1.47 eV, but with an ε₂ of 19 that is too damped to count as a plasmon. The lowest zero that is sharp, or has little loss, is the plasmon at 12.73 eV.", "Up to 8 eV, the mean ε₂ of the transitions between bands has a local peak of 26 at 2.1 eV. For light polarised along a, the ε₂ of the transitions between bands is already over 1 at 0.3 eV, the lowest energy that is looked at, so no onset is given. A clear window, in which it stays under 1 just above the plasmon, is looked for only where the plasmon lies under 5 eV.", "The absorption of a small sphere of it in water has no strong, clear peak between 0.5 and 5 eV, but rises to 46 μm² per μm³ by 5 eV. The sphere's plasmon needs ε₁ near −3.5 and a small ε₂."]}, "run_times": {"this_property": ["r²SCAN single point with independent-particle optics (16 atoms, 180 k-points, 90-point k-mesh for the optics, 248 bands, k·p interpolation between the k-points): 40 s on 16 vCPUs (Intel Xeon)."]}}